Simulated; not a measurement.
{"formula": "LuF3", "space_group": "Pm-3m", "property": "relaxed structure and formation energy", "method": {"name": "r²SCAN", "program": "dft", "known_error": "On oxides and halides in our tests, it missed measured formation enthalpies by 0.07 eV per atom and volumes by 1% on average. Its competing phases and elements may have used any of our builds. Put on one zero, their energies agreed within 0.13 meV per atom in nine of ten, but about one magnetic run in fifty ended in another state."}, "notes": ["A learned potential took the relaxation's first steps, and DFT finished it. No distortion of lower symmetry was looked for, except any that an order of spins or orbitals brings, so the crystal may be unstable against one.", "The hull is built from a list of measured and predicted phases of these elements, in the same method. Most of those were relaxed by a learned potential and then loosely by DFT, which in a few left the potential's cell as it was.", "The formation energy is relative to hcp Lu (ferromagnetic in r²SCAN, unlike the real metal; the moments lower that metal by about 25 meV per Lu atom) and F₂ molecules.", "r²SCAN puts Lu's filled 4f levels above fluorine's 2p band, so a fluoride's gap can be too narrow in r²SCAN. In our tests two Lu fluorides' gaps lay 1.2 to 1.3 eV under those with Y in place of Lu, against 0.2 to 0.3 in HSE06.", "The gap of a halide in r²SCAN is typically 25 to 35% too narrow, by our tests."], "structure": {"cell": {"a": 4.265}, "sites": [["Lu", "1a", 0, 0, 0], ["F", "3d", 0.5, 0, 0]], "relaxed_in": "r²SCAN", "before_relaxation": {"source": "a calculated one from the Alexandria database", "space_group": "Pm-3m", "cell": {"a": 4.25}, "sites": [["Lu", "1a", 0, 0, 0], ["F", "3d", 0.5, 0, 0]]}}, "values": {"formation_energy_eV_per_atom": -4.313, "energy_above_hull_meV_per_atom": 79, "cohesive_energy_eV_per_atom": 6.05, "band_gap_eV": 6.65, "gap_is_direct": true, "least_direct_gap_eV": 6.65, "density_g_per_cm3": 4.96, "volume_Å3_per_atom": 19.4, "magnetic_order": "none", "dimensions_of_bonding": 3, "is_polar": false, "nearest_neighbours_Å": {"Lu–F": 2.13}, "neighbours": {"Lu": "6 F at 2.13 Å [LuF₆ octahedron]", "F": "2 Lu at 2.13 Å (180° apart)"}, "lowest_mixture_of_other_formulas": [{"formula": "Lu4F15", "space_group": "R-3c", "share_of_atoms": 0.95, "formation_energy_eV_per_atom": -3.565, "structure_is_by_analogy": true}, {"formula": "Lu", "share_of_atoms": 0.05}], "energy_above_that_mixture_meV_per_atom": -926}, "measured": ["Measured on LuF3 (Pnma): density 8.3 g/cm³.", "Measured on LuF3 (orthorhombic, Pnma): density 8.3 g/cm³ (298 K).", "Measured on LuF3 (orthorhombic, Pnma): formation enthalpy -1701 kJ/mol.", "Measured on LuF3 (Pnma): formation enthalpy -1701 kJ/mol (298 K).", "Measured on LuF3 (orthorhombic, Pnma): formation enthalpy -1680 kJ/mol (298 K)."], "notes_on_the_results": {"notes": ["Through its 6 F, Lu shares corners with 6 Lu (Lu–F–Lu 180°).", "The crystal lies 79 meV per atom above another structure of this formula, one built by analogy with a form of ErF₃, in space group Pnma. That structure has a formation energy of −4.392 eV per atom and 11.6 Å³ per atom, and is listed with 16 atoms in its primitive cell. On its own mesh of k-points, that structure's gap is 8.3 eV in r²SCAN.", "The relaxed crystal is itself among the listed phases, one built by analogy with a form of ScF₃.", "No moments survive from a start with parallel spins.", "The band gap is direct, at Γ."]}, "run_times": {"relaxation_and_ground_state": ["r²SCAN single point, 2 runs (4 atoms): 7 s (108 k-points, spin-polarised) and 7 s (500 k-points) on 4 vCPUs (Intel Xeon).", "r²SCAN relaxation (4 atoms, 108 k-points, 4 steps): 6 s on 4 vCPUs (Intel Xeon).", "r²SCAN single point with band energies, 2 runs (4 atoms, 108 k-points): 5 s (bands at 2 k-points) and 6 s (bands at 48 k-points) on 4 vCPUs (Intel Xeon).", "Together these used 2.1 vCPU-minutes."]}}